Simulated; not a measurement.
{"formula": "CdCl2", "space_group": "R-3m", "property": "the gap and the moments in a hybrid functional", "method": {"name": "a hybrid functional, starting from the crystal as relaxed in r²SCAN+rVV10", "program": "dft", "settings": {"hybrid": "B3LYP"}, "run_in": "B3LYP", "as_run": ["The DFT code calculated the crystal as relaxed in r²SCAN+rVV10, with no atom moved, in B3LYP, which has 20% exact exchange at every range, with parameters fitted to molecules."], "in_general": "Bands and any moments are made self-consistent in the hybrid from the ground state's magnetic order, with atoms held and without spin–orbit coupling. The less a crystal screens, the more exact exchange it needs. In our tests against 125 nonmagnetic solids' measured gaps, HSE06 was mostly nearer where PBE0 gave under 5 eV, which averaged 0.5 too wide. PBE0 was nearer above. Beyond 6.5 eV both fell short. The DFT code gives the levels and the moments, and our own scripts find the band edges among them."}, "notes": ["The DFT code calculated the crystal as relaxed in r²SCAN+rVV10, with no atom moved, in B3LYP, which has 20% exact exchange at every range, with parameters fitted to molecules."], "structure": {"cell": {"a": 3.833, "c": 17.451}, "sites": [["Cd", "3a", 0, 0, 0], ["Cl", "6c", 0, 0, 0.2511]], "relaxed_in": "r²SCAN+rVV10", "starting_structure": "a measured one from the Crystallography Open Database"}, "values": {"band_gap_by_B3LYP_in_eV": 5.14}, "notes_on_the_results": {"notes": ["Band gap (B3LYP): 5.14 eV, indirect, from the zone-boundary point k = (0, 0.5, 1) to Γ. The least direct gap is 5.35 eV, at Γ. r²SCAN+rVV10's own gap is 4.11 eV, and its least direct gap is 4.33 eV. Here k is in the reciprocal axes of the conventional cell."]}, "run_times": {"this_calculation": ["B3LYP single point with band energies (3 atoms, 108 k-points, bands at 3 k-points): 6 s on 16 vCPUs (AMD EPYC)."]}}